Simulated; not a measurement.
{"series": "Capture at the (+4/+3) level of N on an anion's site, in several hosts", "what_changes": "the host", "about": "These values are gathered from the members' own records, and the series may have further members that aren't given here. A pair of members is compared in the methods that have both. The methods disagree on it if two put it in opposite orders, each by more than any stated margin, and it's otherwise too close to tell if one is within that margin. Signs are counted likewise. A percentage is null where the mean size is within the margin. Agreement between methods doesn't show that they're right.", "quantities": [{"quantity": "the level above the valence band, in eV", "methods_and_checks": ["DFT, in supercells of 120 to 224 sites, with the screened hybrid HSE06, r²SCAN with 1/ε∞ of exact exchange (DD-r²SCAN), the middle-range hybrid HISS and plain r²SCAN. Each has its own band edges and its own curves, along the line between the two charges' minima. A small v is a vacancy. HSE06's levels passed their lab check, missing 55 measured ones, mostly in Si, Ge and GaN, by 0.13 eV on average (10% of the gap), while HISS's and r²SCAN's failed it. HSE06's differences within a host missed by 0.14 eV, nearly their own mean size, its only three in oxides were about 0.4 eV too shallow, and no gate oxide or silicon nitride was checked."], "members": [{"member": "N_O in β-Ga₂O₃", "note": "It lies on site 1 of O's 3 kinds (3 Ga at a mean 1.91 Å in the crystal). +3 is never the stable charge. Its own record has further notes. In N_O(+4), N has left its site. In N_O(+3), N has left its site.", "HSE06": 1.09, "DD-r²SCAN": 1.86, "HISS": 1.77, "r²SCAN": 0.19}, {"member": "N_O in rhombohedral LaAlO₃", "note": "Its own record has further notes. In N_O(+4), N has left its site. In N_O(+3), N has left its site. It's outside the gap in r²SCAN."}, {"member": "N_O in Hf₀.₅Zr₀.₅O₂ in hafnia's polar orthorhombic form, with Hf and Zr in alternate (001) planes", "note": "+4 is never the stable charge. Its own record has further notes. In N_O(+4), N has left its site. In N_O(+3), N has left its site.", "HSE06": 1.13, "DD-r²SCAN": 1.48, "HISS": 1.65}, {"member": "N_O in polar orthorhombic HfO₂", "note": "It lies on site 1 of O's 2 kinds (3 Hf at a mean 2.10 Å in the crystal). +4 is never the stable charge. Its own record has further notes. In N_O(+4), N has left its site. In N_O(+3), N has left its site.", "HSE06": 0.93, "DD-r²SCAN": 1.31, "HISS": 1.41, "r²SCAN": 0.2}, {"member": "N_O in zircon, ZrSiO₄", "note": "+3 is never the stable charge. Its own record has further notes. In N_O(+4), N has left its site. Its +4 is a form that was reached from a neighbouring charge, 1.57 eV (24% of the gap) under the search's, and other members may have such a form uncounted. The search for starts, in HSE06 or r²SCAN, met a state well under its own lowest N_O(+4), at this charge or another, in which the host had rearranged further or another defect had formed. That state wasn't taken as a start. The search for starts, in HSE06 or r²SCAN, met a state well under its own lowest N_O(+3), at this charge or another, in which the host had rearranged further or another defect had formed. That state wasn't taken as a start.", "HSE06": 3.0, "DD-r²SCAN": 3.5, "HISS": 3.53, "r²SCAN": 2.11}, {"member": "N_O in rock-salt MgO", "note": "Its own record has further notes. In N_O(+4), N has left its site. In N_O(+3), N has left its site. It's outside the gap in r²SCAN.", "HSE06": 0.22, "DD-r²SCAN": 1.29, "HISS": 0.76, "r²SCAN": -0.61}, {"member": "N_O in hafnon, HfSiO₄", "note": "+3 is never the stable charge. Its own record has further notes. In N_O(+4), N has left its site. Its +4 is a form that was reached from a neighbouring charge, 1.59 eV (22% of the gap) under the search's, and other members may have such a form uncounted. The search for starts, in HSE06 or r²SCAN, met a state well under its own lowest N_O(+4), at this charge or another, in which the host had rearranged further or another defect had formed. That state wasn't taken as a start. The search for starts, in HSE06 or r²SCAN, met a state well under its own lowest N_O(+3), at this charge or another, in which the host had rearranged further or another defect had formed. That state wasn't taken as a start.", "HSE06": 2.87, "DD-r²SCAN": 3.44, "HISS": 3.41, "r²SCAN": 1.97}, {"member": "N_O in α-Al₂O₃", "note": "Its own record has further notes. In N_O(+4), N has left its site. In N_O(+3), N has left its site. It's outside the gap in r²SCAN.", "DD-r²SCAN": 1.28, "HISS": 0.8}]}, {"quantity": "the mean of the two charges' relaxation energies, in eV", "methods_and_checks": ["DFT, in supercells of 120 to 224 sites, with the screened hybrid HSE06, r²SCAN with 1/ε∞ of exact exchange (DD-r²SCAN), the middle-range hybrid HISS and plain r²SCAN. Each has its own band edges and its own curves, along the line between the two charges' minima. A small v is a vacancy. These missed their lab check: 20 in HSE06, mostly in GaN, were too large by 0.17 eV on average (53% of their mean), as an offset and not a factor, though changes within a host were good to 28%."], "members": [{"member": "N_O in β-Ga₂O₃", "note": "It lies on site 1 of O's 3 kinds (3 Ga at a mean 1.91 Å in the crystal). +3 is never the stable charge. Its own record has further notes. In N_O(+4), N has left its site. In N_O(+3), N has left its site. r²SCAN's rests on an extended curve.", "HSE06": 1.71, "DD-r²SCAN": 1.8, "HISS": 1.82}, {"member": "N_O in rhombohedral LaAlO₃", "note": "Its own record has further notes. In N_O(+4), N has left its site. In N_O(+3), N has left its site. HSE06's and r²SCAN's rest on an extended curve."}, {"member": "N_O in Hf₀.₅Zr₀.₅O₂ in hafnia's polar orthorhombic form, with Hf and Zr in alternate (001) planes", "note": "+4 is never the stable charge. Its own record has further notes. In N_O(+4), N has left its site. In N_O(+3), N has left its site. r²SCAN's rests on an extended curve.", "HSE06": 1.42, "DD-r²SCAN": 1.47, "HISS": 1.57, "r²SCAN": 1.21}, {"member": "N_O in polar orthorhombic HfO₂", "note": "It lies on site 1 of O's 2 kinds (3 Hf at a mean 2.10 Å in the crystal). +4 is never the stable charge. Its own record has further notes. In N_O(+4), N has left its site. In N_O(+3), N has left its site. r²SCAN's rests on an extended curve.", "HSE06": 1.38, "DD-r²SCAN": 1.44, "HISS": 1.51, "r²SCAN": 1.2}, {"member": "N_O in zircon, ZrSiO₄", "note": "+3 is never the stable charge. Its own record has further notes. In N_O(+4), N has left its site. Its +4 is a form that was reached from a neighbouring charge, 1.57 eV (24% of the gap) under the search's, and other members may have such a form uncounted. HSE06's, DD-r²SCAN's and r²SCAN's rest on an extended curve."}, {"member": "N_O in rock-salt MgO", "note": "Its own record has further notes. In N_O(+4), N has left its site. In N_O(+3), N has left its site. r²SCAN's rests on an extended curve.", "HSE06": 1.62, "DD-r²SCAN": 1.77, "HISS": 1.76, "r²SCAN": 1.48}, {"member": "N_O in hafnon, HfSiO₄", "note": "+3 is never the stable charge. Its own record has further notes. In N_O(+4), N has left its site. Its +4 is a form that was reached from a neighbouring charge, 1.59 eV (22% of the gap) under the search's, and other members may have such a form uncounted. HSE06's, DD-r²SCAN's, HISS's and r²SCAN's rest on an extended curve."}, {"member": "N_O in α-Al₂O₃", "note": "Its own record has further notes. In N_O(+4), N has left its site. In N_O(+3), N has left its site. HSE06's and r²SCAN's rest on an extended curve.", "HSE06": 1.76, "DD-r²SCAN": 1.95, "HISS": 1.95}]}, {"quantity": "the classical barrier to capturing an electron, in eV, where the level is in the gap and the curves give one under 2.5", "methods_and_checks": ["DFT, in supercells of 120 to 224 sites, with the screened hybrid HSE06, r²SCAN with 1/ε∞ of exact exchange (DD-r²SCAN), the middle-range hybrid HISS and plain r²SCAN. Each has its own band edges and its own curves, along the line between the two charges' minima. A small v is a vacancy. These missed their lab check: half of 16 in HSE06 were 0.12 to 2.3 eV where the measured activation energy is under 0.09, so a high one doesn't show that the real capture is slow."], "members": [{"member": "N_O in β-Ga₂O₃", "note": "It lies on site 1 of O's 3 kinds (3 Ga at a mean 1.91 Å in the crystal). +3 is never the stable charge. Its own record has further notes. In N_O(+4), N has left its site. In N_O(+3), N has left its site. r²SCAN's rests on an extended curve."}, {"member": "N_O in rhombohedral LaAlO₃", "note": "Its own record has further notes. In N_O(+4), N has left its site. In N_O(+3), N has left its site. DD-r²SCAN's rests on an extended curve."}, {"member": "N_O in Hf₀.₅Zr₀.₅O₂ in hafnia's polar orthorhombic form, with Hf and Zr in alternate (001) planes", "note": "+4 is never the stable charge. Its own record has further notes. In N_O(+4), N has left its site. In N_O(+3), N has left its site."}, {"member": "N_O in polar orthorhombic HfO₂", "note": "It lies on site 1 of O's 2 kinds (3 Hf at a mean 2.10 Å in the crystal). +4 is never the stable charge. Its own record has further notes. In N_O(+4), N has left its site. In N_O(+3), N has left its site. HSE06's is over 2.5."}, {"member": "N_O in zircon, ZrSiO₄", "note": "+3 is never the stable charge. Its own record has further notes. In N_O(+4), N has left its site. Its +4 is a form that was reached from a neighbouring charge, 1.57 eV (24% of the gap) under the search's, and other members may have such a form uncounted. HSE06's is over 2.5."}, {"member": "N_O in rock-salt MgO", "note": "Its own record has further notes. In N_O(+4), N has left its site. In N_O(+3), N has left its site. HSE06's is over 2.5."}, {"member": "N_O in hafnon, HfSiO₄", "note": "+3 is never the stable charge. Its own record has further notes. In N_O(+4), N has left its site. Its +4 is a form that was reached from a neighbouring charge, 1.59 eV (22% of the gap) under the search's, and other members may have such a form uncounted. HSE06's is over 2.5."}, {"member": "N_O in α-Al₂O₃", "note": "Its own record has further notes. In N_O(+4), N has left its site. In N_O(+3), N has left its site. HSE06's is over 2.5."}]}, {"quantity": "the classical barrier to capturing a hole, in eV, where the level is in the gap and the curves give one under 2.5", "methods_and_checks": ["DFT, in supercells of 120 to 224 sites, with the screened hybrid HSE06, r²SCAN with 1/ε∞ of exact exchange (DD-r²SCAN), the middle-range hybrid HISS and plain r²SCAN. Each has its own band edges and its own curves, along the line between the two charges' minima. A small v is a vacancy. These missed their lab check: half of 16 in HSE06 were 0.12 to 2.3 eV where the measured activation energy is under 0.09, so a high one doesn't show that the real capture is slow."], "members": [{"member": "N_O in β-Ga₂O₃", "note": "It lies on site 1 of O's 3 kinds (3 Ga at a mean 1.91 Å in the crystal). +3 is never the stable charge. Its own record has further notes. In N_O(+4), N has left its site. In N_O(+3), N has left its site.", "HSE06": 0.07, "DD-r²SCAN": 0.0, "HISS": 0.0}, {"member": "N_O in rhombohedral LaAlO₃", "note": "Its own record has further notes. In N_O(+4), N has left its site. In N_O(+3), N has left its site."}, {"member": "N_O in Hf₀.₅Zr₀.₅O₂ in hafnia's polar orthorhombic form, with Hf and Zr in alternate (001) planes", "note": "+4 is never the stable charge. Its own record has further notes. In N_O(+4), N has left its site. In N_O(+3), N has left its site. DD-r²SCAN's rests on an extended curve.", "HSE06": 0.01, "DD-r²SCAN": 0.0, "HISS": 0.0}, {"member": "N_O in polar orthorhombic HfO₂", "note": "It lies on site 1 of O's 2 kinds (3 Hf at a mean 2.10 Å in the crystal). +4 is never the stable charge. Its own record has further notes. In N_O(+4), N has left its site. In N_O(+3), N has left its site.", "HSE06": 0.04, "DD-r²SCAN": 0.0, "HISS": 0.0}, {"member": "N_O in zircon, ZrSiO₄", "note": "+3 is never the stable charge. Its own record has further notes. In N_O(+4), N has left its site. Its +4 is a form that was reached from a neighbouring charge, 1.57 eV (24% of the gap) under the search's, and other members may have such a form uncounted. DD-r²SCAN's and r²SCAN's rest on an extended curve."}, {"member": "N_O in rock-salt MgO", "note": "Its own record has further notes. In N_O(+4), N has left its site. In N_O(+3), N has left its site.", "DD-r²SCAN": 0.03}, {"member": "N_O in hafnon, HfSiO₄", "note": "+3 is never the stable charge. Its own record has further notes. In N_O(+4), N has left its site. Its +4 is a form that was reached from a neighbouring charge, 1.59 eV (22% of the gap) under the search's, and other members may have such a form uncounted. DD-r²SCAN's and r²SCAN's rest on an extended curve."}, {"member": "N_O in α-Al₂O₃", "note": "Its own record has further notes. In N_O(+4), N has left its site. In N_O(+3), N has left its site."}]}]}